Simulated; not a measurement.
{"formula": "NbW2Mo", "space_group": "Fm-3m", "property": "Bader charges", "method": {"name": "r²SCAN, with Bader's analysis of the density", "program": "our DFT code", "known_error": "In our tests on over 100 crystals, our DFT code's and VASP's mean charges of an element differed by 0.01 e in the median, and by about 0.3 e at most, in perchlorates, where our DFT code's match a calculation with all the electrons."}, "notes": ["A Bader charge is not an oxidation state: in a salt it's usually smaller, and in an alloy it also counts how the atoms share the space.", "Our own script averages the atoms' charges, and gives any maximum of the density on a bond between two like atoms of a non-metal or metalloid to those atoms.", "Electrons between the atoms, as in an electride, count as an atom's unless the density has a maximum there.", "The values leave out spin–orbit coupling."], "caution": "The crystal's structure or ground state is in some doubt; see the notes after the results.", "values": {"mean_charges_e": {"Nb": 0.72, "W": -0.37, "Mo": 0.02}, "mean_basin_volumes_Å3": {"Nb": 13.8, "W": 17.8, "Mo": 15.6}}, "structure": {"cell": {"a": 6.383}, "sites": [["Nb", "4a", 0, 0, 0], ["W", "8c", 0.25, 0.25, 0.25], ["Mo", "4b", 0.5, 0.5, 0.5]], "relaxed_in": "r²SCAN", "starting_structure": "a calculated one from the Alexandria database"}, "ground_state": {"method": "r²SCAN", "program": "our DFT code", "energy_above_hull_meV_per_atom": 40, "magnetic_order": "none"}, "notes_on_the_results": {"notes": ["The remaining notes are on the crystal's structure and ground state.", "Another structure of this formula, one from OQMD in space group F-43m, lies 38 meV per atom below the crystal."]}, "run_times": {"this_property": ["Our DFT code, r²SCAN single point with Bader charges (4 atoms, 15×15×15 k-mesh): 15 s on 4 vCPUs (Intel Xeon)."]}}